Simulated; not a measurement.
{"formula": "CsMnAmSe3", "space_group": "Cmcm", "property": "electric field gradients and quadrupole couplings", "method": {"name": "r²SCAN+rVV10", "program": "dft", "known_error": "In our tests on 74 crystals, none a known magnet or with a U, 83 quadrupole couplings lay typically 10% from the measured ones, but small ones can be far off, and in four salts with nearly degenerate d orbitals Fe's Mössbauer splittings were mostly 1.6 to 3 times too large."}, "notes": ["The gradients are for atoms at rest. Vzz is the tensor's principal value of largest size. A coupling is the size of eQVzz/h, for the isotope's tabulated quadrupole moment Q (Stone, IAEA, INDC(NDS)-0833, 2021). A site's number counts its element's sites in the structure's order.", "Spin–orbit coupling is left out, which can move the gradients at and beside Am. In our tests it moved some heavy elements' by next to nothing, and Bi's in Bi₂Se₃ by over half.", "The gradients are those of the magnetic state, whose order, uneven filling of the orbitals or slight distortion can give a site a gradient or an asymmetry that the structure's symmetry forbids. Where it makes a site's atoms differ, the largest is given. An NQR line leaves out the hyperfine field of that order, which would split it.", "The remaining notes are on the crystal's structure and ground state.", "Nearly all the compounds of Am from which the hull is built are copies of like elements' compounds, so a missing competing phase is likelier than usual.", "A partly filled 5f shell has several states in r²SCAN, and a calculation can end in one that is up to 0.1 eV per atom above the lowest, with another gap and another ranking of the magnetic orders. In our tests against measurement, r²SCAN bound trivalent americium too weakly, by about 0.8 eV for each Am atom, and tetravalent by 0.4. So it can make americium divalent where it really isn't.", "The ground state's moments on americium are the spins alone, without the orbital moments that spin–orbit coupling brings. In trivalent americium, the usual kind, the orbital moment cancels the spin, so americium may really have no moment.", "r²SCAN puts the filled 5f levels of americium too high and the empty ones too low, so the real gap may be much wider than r²SCAN's.", "r²SCAN+rVV10 can choose the wrong magnetic order, or give one to a crystal that really has none."], "caution": "The crystal's structure or ground state is in some doubt; see the notes after the results.", "structure": {"cell": {"a": 4.289, "b": 15.556, "c": 11.255}, "sites": [["Cs", "4c", 0, 0.2604, 0.25], ["Mn", "4c", 0, 0.5387, 0.25], ["Am", "4a", 0, 0, 0], ["Se", "4c", 0, 0.9471, 0.25], ["Se", "8f", 0, 0.3798, 0.5605]], "relaxed_in": "r²SCAN+rVV10", "starting_structure": "a guess, made by putting other elements into another crystal's structure, with its cell estimated from like compounds, by learned potentials and a fit to DFT's volumes"}, "values": {"sites": {"Cs": {"Vzz_1e21_V_per_m2": 4.3, "asymmetry": 0.53, "isotope": "133Cs", "quadrupole_coupling_size_MHz": 0.357, "highest_NQR_line_MHz": 0.074}, "Mn": {"Vzz_1e21_V_per_m2": -3.32, "asymmetry": 0.66, "Vzz_axis": "along c", "isotope": "55Mn", "quadrupole_coupling_size_MHz": 26.5, "highest_NQR_line_MHz": 7.4}, "Am": {"Vzz_1e21_V_per_m2": null}, "Se1": {"Vzz_1e21_V_per_m2": 8.02, "asymmetry": 0.79}, "Se2": {"Vzz_1e21_V_per_m2": -6.71, "asymmetry": 0.42}}}, "ground_state": {"method": "r²SCAN+rVV10", "program": "dft", "energy_above_hull_meV_per_atom": 19, "magnetic_order": "antiferromagnetic"}, "notes_on_the_results": {"notes": ["In 10²¹ V/m², Vzz comes out as +18.1 (asymmetry 0.58) at Am. That isn't given as a value, since the f shell may be partly filled, and this calculation can't be relied on for which of its orbitals are filled.", "By Löwdin's projections, Mn's d orbitals hold 5.38 electrons, and dxy + dx²−y² − (dxz + dyz)/2 − dz² is −0.03, with z along the axis of Vzz. These counts move charge from anions to cations, so they compare only between sites with like neighbours, and to about 0.03 electron. A positive imbalance makes Vzz more positive, but uneven p orbitals, which aren't counted, often outweigh it.", "The remaining notes are on the crystal's structure and ground state.", "In its magnetic order, a distortion strains the crystal by up to 0.3% and shifts atoms by up to 0.04 Å, which is averaged out in the structure that is given.", "The ground state's band edges weren't searched for again with spin–orbit coupling, so its gap with that may be too wide."]}, "run_times": {"this_property": ["r²SCAN+rVV10 single point with electric field gradients (24 atoms, 144 k-points, spin-polarised): 8.5 min on 16 vCPUs (Intel Xeon).", "r²SCAN+rVV10 single point (24 atoms, 144 k-points, spin-polarised): 2.6 min on 16 vCPUs (AMD EPYC).", "Together these used 3.0 vCPU-hours."]}}